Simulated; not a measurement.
{"formula": "NpZr3N6", "space_group": "R-3", "property": "orbital make-up of the electronic states", "method": {"name": "r²SCAN, with Löwdin's projections of the states", "program": "our DFT code", "known_error": "In our tests on 61 crystals, our DFT code and VASP agreed within 0.05 eV on a centre and 1 point on a share nine times in ten, but another choice of orbitals often changes a share by 10 to 60% of itself, and typically moves a centre by 0.1 eV, or by 0.3 for an early metal's d and 0.7 for a metal's p."}, "notes": ["Our DFT code projects the states on free atoms' orbitals, made orthogonal by Löwdin's method, and our own script averages over energy, so counts and shares are approximate.", "A shell's centre is the mean energy of the middle 80% of its filled states, over all its element's atoms, and its marks are the means around their 10% and 90% points. Its count includes its share of the bonds, so a formally empty shell has one too.", "What a shell has below the lowest energy that is counted, as in the 2s bands of N, O and F, is left out, so its count can be short.", "Energies are from the valence-band top, and states are counted down to −12 eV. A shell may have gaps between its marks, so its centre is a mean and needn't be a level. Weight in a distant band can pull a mark far out, and the centre too.", "In reality the 5f states of Np are much changed by spin–orbit coupling and by correlation, which are left out, so their figures are only a rough guide.", "The shares of the highest filled and the lowest empty state are means over any states that are degenerate with them. Those within 0.3 eV can differ, since a flatter band nearby can outweigh that state.", "The rest of the states lies in shells that aren't named, such as most elements' outer s, or in no orbital, as between the atoms. Most metals' empty p shells aren't projected on, so their neighbours' counts and shares take in part of that weight.", "The d shell of Np is wide enough to take in part of the neighbours' states, so its weight in the filled states can be too high.", "The remaining notes are on the crystal's structure and ground state.", "A partly filled 5f shell has several states in r²SCAN, and a calculation can end in one that is up to 0.1 eV per atom above the lowest, with another gap and another ranking of the magnetic orders.", "The ground state's moments on neptunium are the spins alone, without the orbital moments that spin–orbit coupling brings. The real moments on neptunium, and their order, may be quite different, or they may vanish.", "r²SCAN puts the filled 5f levels of neptunium too high and the empty ones too low, so the real gap may be much wider than r²SCAN's.", "With spin–orbit coupling a gap in r²SCAN is usually too narrow, so it needn't be nearer the real one than the gap without.", "r²SCAN can choose the wrong magnetic order, or give one to a crystal that really has none."], "caution": "The crystal's structure or ground state is in some doubt; see the notes after the results.", "values": {"filled_shells": {"Np 6d": {"electrons_per_atom": 1.8, "centre_eV": -3.68, "lower_mark_eV": -4.7, "upper_mark_eV": -2.1}, "Np 5f": {"electrons_per_atom": 3.8, "centre_eV": -1.39, "lower_mark_eV": -3.2, "upper_mark_eV": -0.1}, "Zr 4d": {"electrons_per_atom": 2.0, "centre_eV": -3.06, "lower_mark_eV": -4.5, "upper_mark_eV": -1.3}, "N 2p": {"electrons_per_atom": 3.9, "centre_eV": -2.6, "lower_mark_eV": -4.3, "upper_mark_eV": -0.8}}, "shares_within_0.3_eV_of_the_valence_band_top_percent": {"Np 5f": 83, "N 2p": 13, "Zr 4d": 2, "the rest": 2}, "shares_within_0.3_eV_of_the_conduction_band_bottom_percent": {"Np 5f": 50, "Zr 4d": 41, "N 2p": 7, "the rest": 2}, "shares_of_the_highest_filled_state_percent": {"Np 5f": 84, "N 2p": 11, "Zr 4d": 3, "the rest": 2}, "shares_of_the_lowest_empty_state_percent": {"Np 5f": 47, "Zr 4d": 45, "N 2p": 6, "the rest": 2}}, "structure": {"cell": {"a": 9.233, "c": 10.906}, "sites": [["Np", "3a", 0, 0, 0], ["Np", "3b", 0, 0, 0.5], ["Zr", "18f", 0.0372, 0.2649, 0.2126], ["N", "18f", 0.028, 0.2145, 0.4029], ["N", "18f", 0.0285, 0.1875, 0.8737]], "relaxed_in": "r²SCAN", "starting_structure": "a calculated one from the Alexandria database"}, "ground_state": {"method": "r²SCAN", "program": "our DFT code", "energy_above_hull_meV_per_atom": 0, "magnetic_order": "ferrimagnetic", "kind_of_order_is_decided_in_this_method": false}, "notes_on_the_results": {"notes": ["The remaining notes are on the crystal's structure and ground state.", "The magnetic order is undecided, since the lowest states are too close to rank with confidence."]}, "run_times": {"this_property": ["Our DFT code, r²SCAN single point with density of states (20 atoms, 4×4×4 k-mesh, 9×9×9 k-mesh for the density of states, spin-polarised): 81 s on 16 vCPUs (Intel Xeon)."]}}